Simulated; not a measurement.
{"material": "LaIr₅ on Ge(001)", "family": "metallic compounds on silicon and germanium", "design": {"semiconductor": "Ge", "face": "(001)", "contact": "LaIr5"}, "name": "LaIr₅ on Ge(001)", "semiconductor": "Ge", "semiconductor_face": "(001)", "contact": "LaIr5", "contact_structure": "relaxed from COD 1523280", "contact_space_group": "P6/mmm", "spin": "none, so any magnetic order is left out", "terminating_element": null, "segregated_element": null, "method": "Periodic cells of alternating semiconductor and contact, each with two interfaces and its own orientation of the contact, which takes the strain. The learned potential PET-MAD chose each cell's endings and arrangement. Our DFT code then relaxed all but the semiconductor's middle in r²SCAN (PAW, 480 eV). A barrier joins r²SCAN's Fermi level to the bulk's HSE06 band edges through the electrostatic potential in that middle, with spin–orbit coupling in the valence edge. It and the interface energy are means of the cell's two interfaces. The interface energy is against the bulk semiconductor and the strained contact, whose strain energy is the learned potential's, at the chemical potentials given, which are in the middle of any range that is left free, and against the pure element for any added atoms. That with no reservoir has each cell at the potentials that favour it least, of those that the two crystals allow. A relaxation has settled once its forces are under 0.12 eV/Å and the next step promises under 0.03 eV, or once they are under 0.35 eV/Å and two steps have gained under 0.03 eV.", "check_against_measurements": {"summary": "This method failed its comparison with measurements on such contacts. Against published barriers of 12 compound contacts on Si and Ge, half of them sputtered nitrides and most with one reading, it was 0.30 eV off (root mean square). The difference between two contacts was 0.36 eV off, which is worse than the 0.26 eV of predicting none, and had the right sign in only 7 of 18 pairs that differ by 0.2 eV or more. Three of the nitrides, including the worst miss, had an amorphous layer at the interface, which the calculation lacks, but it fails without them too. SiGe and interface energies are unchecked. So these values are this method's, and aren't known to be a real contact's.", "properties": {}}, "known_limit": "In the comparison with measurements, six of the seven contacts on Ge whose electron barriers were calculated under 0.35 eV measure 0.49 to 0.60 eV. So a low calculated electron barrier on Ge, or a high one for holes, is probably not a real contact's.", "notes": ["every interface is clean and at 0 K; the search lets the outer 3 to 4 Å of each crystal mix, which for a reactive metal can take up most or all of the contact, as that may be only 11 Å thick", "the search is short and can miss the lowest arrangement, and the barriers have no image lowering or band bending", "the k-mesh is shifted to leave out the zone's centre, so states at a band's very edge aren't sampled; a negative barrier means that the Fermi level lies in the band, and its size is rough", "VASP supplied the band edges' small steps from the k-mesh to the true extrema, and the spin–orbit shift"], "caution": "Some of these results are doubtful; see the notes after them.", "electron_barrier_eV": 0.46, "hole_barrier_eV": 0.19, "hse06_band_gap_eV": 0.65, "interface_energy_J_per_m2": -0.7, "interface_energy_with_no_reservoir_J_per_m2": -0.26, "values_are": "means over the cells", "cells_without_a_result": 0, "barrier_standard_error_eV": 0.08, "barrier_standard_error_is": "from the 0.14 eV by which such a contact's cells usually scatter", "chemical_potentials_against_the_elements_eV": {"Ge": 0.0, "La": -0.94, "Ir": -0.19}, "cells": [{"contact_face": "(0001)", "contact_strains_percent": [6.0, 2.0], "area_angstrom2": 80.5, "formula": "Ge80Ir46La15", "electron_barrier_eV": 0.42, "hole_barrier_eV": 0.23, "interface_energy_J_per_m2": -0.99, "rough_electron_barriers_at_the_semiconductors_upper_and_lower_faces_from_the_field_in_its_middle_eV": [0.56, 0.29], "depth_of_the_deepest_atom_whose_bonding_differs_from_the_bulks_angstrom": 4.3, "k_mesh": [6, 2, 1], "largest_force_eV_per_angstrom": 0.156, "relaxation_settled": true, "thickest_mixed_layer_angstrom": 2.9, "contact_atoms": 61, "contact_atoms_over_3.6_angstrom_from_the_semiconductors": 30, "structure_from_the_learned_potential": {"lattice_angstrom": [[4.013, 4.013, 0.0], [-12.04, 8.027, 0.0], [2.044, -1.32, 36.581]], "species": ["Ir", "Ir", "Ir", "Ir", "Ir", "Ir", "Ir", "Ir", "Ir", "La", "La", "Ge", "La", "Ge", "Ge", "Ir", "Ir", "Ir", "Ge", "Ge", "La", "Ge", "Ge", "Ge", "Ge", "Ge", "Ge", "Ge", "Ge", "Ge", "Ge", "Ge", "Ge", "Ge", "Ge", "Ge", "Ge", "Ge", "Ge", "Ge", "Ge", "Ge", "Ge", "Ge", "Ge", "Ge", "Ge", "Ge", "Ge", "Ge", "Ge", "Ge", "Ge", "Ge", "Ge", "Ge", "Ge", "Ge", "Ge", "Ge", "Ge", "Ge", "Ge", "Ge", "Ge", "Ge", "Ge", "Ge", "Ge", "Ge", "Ge", "Ge", "Ge", "Ge", "Ge", "Ge", "Ge", "Ge", "Ge", "Ge", "Ge", "Ge", "Ge", "Ge", "Ge", "Ge", "Ge", "La", "La", "Ge", "Ge", "Ge", "Ge", "Ge", "Ge", "Ir", "Ir", "Ir", "Ir", "Ge", "Ge", "Ge", "La", "La", "La", "Ir", "Ir", "Ir", "Ir", "Ir", "Ir", "Ir", "Ir", "Ir", "La", "La", "La", "Ir", "Ir", "Ir", "Ir", "Ir", "Ir", "Ir", "Ir", "Ir", "Ir", "Ir", "Ir", "Ir", "Ir", "Ir", "La", "La", "La", "Ir", "Ir", "Ir", "Ir", "Ir", "Ir"], "cartesian_positions_angstrom": [[-4.926, 8.53, -13.463], [-8.336, 11.878, -13.496], [-3.586, 3.246, -13.402], [-1.578, 5.118, -13.066], [-6.851, 6.691, -13.024], [-10.288, 9.921, -13.012], [1.081, 4.528, -13.458], [-9.719, 7.2, -13.327], [-4.292, 5.868, -12.911], [-2.23, 7.716, -11.821], [-7.922, 9.222, -11.536], [-8.652, 6.022, -11.506], [-0.351, 2.85, -11.22], [-11.037, 8.17, -11.284], [0.585, 5.84, -11.285], [2.458, 4.144, -11.143], [-2.955, 4.244, -10.906], [-5.366, 7.808, -10.848], [-4.479, 5.773, -10.025], [-1.283, 5.477, -9.535], [-7.309, 6.164, -8.917], [-10.099, 7.618, -8.735], [-6.015, 8.888, -8.648], [2.133, 4.432, -8.771], [-2.284, 3.165, -8.602], [-1.866, 7.677, -8.517], [0.002, 4.057, -7.388], [-8.115, 8.27, -7.113], [-12.017, 8.105, -7.21], [-4.098, 7.96, -7.093], [-3.994, 3.893, -6.986], [0.038, 2.083, -5.767], [-7.995, 6.072, -5.693], [-8.055, 10.205, -5.657], [-0.019, 5.895, -5.662], [-4.022, 5.967, -5.662], [-6.02, 10.033, -4.257], [-2.007, 6.02, -4.257], [-6.02, 6.02, -4.257], [2.007, 2.007, -4.257], [-2.007, 2.007, -4.257], [-10.033, 8.027, -2.838], [-2.007, 8.027, -2.838], [-6.02, 8.027, -2.838], [2.007, 4.013, -2.838], [-2.007, 4.013, -2.838], [-4.013, 8.027, -1.419], [0.0, 4.013, -1.419], [-4.013, 4.013, -1.419], [-8.027, 8.027, -1.419], [4.013, 4.013, -1.419], [-8.027, 6.02, 0.0], [0.0, 6.02, 0.0], [-4.013, 6.02, 0.0], [-8.027, 10.033, 0.0], [0.0, 2.007, 0.0], [-2.007, 6.02, 1.419], [2.007, 2.007, 1.419], [-2.007, 2.007, 1.419], [-6.02, 6.02, 1.419], [-6.02, 10.033, 1.419], [-2.007, 8.027, 2.838], [2.007, 4.013, 2.838], [-2.007, 4.013, 2.838], [-6.02, 8.027, 2.838], [-10.033, 8.027, 2.838], [0.0, 4.013, 4.257], [-8.027, 8.027, 4.257], [4.013, 4.013, 4.257], [-4.013, 4.013, 4.257], [-4.013, 8.027, 4.257], [0.053, 6.052, 5.658], [-8.092, 10.056, 5.747], [-0.004, 2.01, 5.639], [-4.069, 6.032, 5.758], [-8.07, 5.945, 5.686], [-1.944, 6.253, 7.05], [-1.938, 2.187, 7.131], [-6.062, 9.799, 7.161], [-6.147, 5.906, 7.231], [-10.163, 9.827, 7.228], [-0.679, 0.383, 8.366], [-1.39, 4.363, 8.411], [-9.444, 7.711, 8.52], [-6.849, 7.822, 8.57], [-2.092, 7.982, 8.841], [0.927, 3.506, 8.904], [-8.614, 10.074, 10.342], [-2.494, 2.266, 10.298], [0.292, 1.072, 10.684], [-1.341, 5.276, 10.859], [-4.753, 4.449, 10.972], [-6.448, 7.068, 10.969], [-9.907, 7.202, 11.072], [-3.57, 7.485, 11.067], [0.389, 3.417, 11.349], [-3.098, 5.368, 12.547], [-6.468, 5.132, 12.54], [-8.158, 7.504, 12.726], [1.889, 4.25, 13.028], [-1.194, 3.583, 13.19], [-7.743, 9.91, 13.259], [-5.238, 8.113, 13.621], [1.11, 1.104, 13.667], [-0.344, 6.681, 13.564], [-7.427, 6.091, 14.89], [3.037, 3.195, 14.94], [-4.895, 5.292, 15.07], [-2.292, 4.598, 15.182], [-2.794, 7.256, 14.783], [-1.705, 1.868, 14.862], [-6.218, 10.636, 15.138], [0.423, 3.9, 15.272], [-8.27, 8.57, 15.337], [-5.748, 7.9, 17.317], [-0.241, 6.567, 17.205], [1.297, 1.287, 17.401], [-6.717, 4.664, 17.043], [-1.239, 3.104, 17.103], [-7.914, 10.431, 17.158], [-8.52, 6.688, 17.143], [-3.302, 6.07, 17.06], [2.293, 4.494, 17.148], [-6.237, 10.583, 19.283], [-4.936, 5.194, 18.968], [0.443, 3.952, 18.997], [-2.918, 7.241, 19.383], [-1.48, 1.948, 19.429], [-8.257, 8.567, 18.969], [-7.602, 5.857, 19.423], [-2.243, 4.592, 19.015], [3.13, 3.275, 19.414], [-5.399, 7.98, 21.216], [-0.226, 6.608, 21.035], [0.958, 1.171, 21.332], [-6.069, 4.924, 21.328], [-1.057, 3.776, 21.34], [-7.898, 9.786, 21.245], [-8.612, 7.345, 21.28], [-3.381, 5.393, 21.301], [1.623, 4.287, 21.289]]}, "structure_relaxed_in_r2scan": {"lattice_angstrom": [[4.013, 4.013, 0.0], [-12.04, 8.027, 0.0], [1.994, -1.349, 36.473]], "species": ["Ir", "Ir", "Ir", "Ir", "Ir", "Ir", "Ir", "Ir", "Ir", "La", "La", "Ge", "La", "Ge", "Ge", "Ir", "Ir", "Ir", "Ge", "Ge", "La", "Ge", "Ge", "Ge", "Ge", "Ge", "Ge", "Ge", "Ge", "Ge", "Ge", "Ge", "Ge", "Ge", "Ge", "Ge", "Ge", "Ge", "Ge", "Ge", "Ge", "Ge", "Ge", "Ge", "Ge", "Ge", "Ge", "Ge", "Ge", "Ge", "Ge", "Ge", "Ge", "Ge", "Ge", "Ge", "Ge", "Ge", "Ge", "Ge", "Ge", "Ge", "Ge", "Ge", "Ge", "Ge", "Ge", "Ge", "Ge", "Ge", "Ge", "Ge", "Ge", "Ge", "Ge", "Ge", "Ge", "Ge", "Ge", "Ge", "Ge", "Ge", "Ge", "Ge", "Ge", "Ge", "Ge", "La", "La", "Ge", "Ge", "Ge", "Ge", "Ge", "Ge", "Ir", "Ir", "Ir", "Ir", "Ge", "Ge", "Ge", "La", "La", "La", "Ir", "Ir", "Ir", "Ir", "Ir", "Ir", "Ir", "Ir", "Ir", "La", "La", "La", "Ir", "Ir", "Ir", "Ir", "Ir", "Ir", "Ir", "Ir", "Ir", "Ir", "Ir", "Ir", "Ir", "Ir", "Ir", "La", "La", "La", "Ir", "Ir", "Ir", "Ir", "Ir", "Ir"], "cartesian_positions_angstrom": [[-4.876, 8.613, -13.428], [-8.281, 11.92, -13.494], [-3.586, 3.288, -13.418], [-1.457, 5.222, -12.907], [-6.807, 6.711, -12.928], [-10.258, 9.998, -12.914], [1.146, 4.59, -13.446], [-9.653, 7.248, -13.233], [-4.201, 5.95, -12.89], [-2.155, 7.856, -11.75], [-7.905, 9.259, -11.46], [-8.62, 6.048, -11.41], [-0.242, 2.894, -10.996], [-11.016, 8.208, -11.275], [0.583, 5.863, -11.319], [2.512, 4.186, -11.146], [-2.868, 4.208, -10.906], [-5.384, 7.846, -10.778], [-4.296, 5.878, -10.157], [-1.25, 5.46, -9.461], [-7.153, 6.142, -8.879], [-10.042, 7.562, -8.731], [-5.997, 8.915, -8.589], [2.149, 4.466, -8.774], [-2.356, 3.155, -8.578], [-1.993, 7.569, -8.47], [-0.018, 4.032, -7.379], [-8.104, 8.256, -7.094], [-11.993, 8.099, -7.211], [-4.142, 7.979, -7.03], [-4.082, 3.897, -6.988], [0.042, 2.066, -5.753], [-7.995, 6.075, -5.665], [-8.057, 10.198, -5.658], [-0.026, 5.899, -5.663], [-4.033, 5.957, -5.648], [-6.02, 10.033, -4.257], [-2.007, 6.02, -4.257], [-6.02, 6.02, -4.257], [2.007, 2.007, -4.257], [-2.007, 2.007, -4.257], [-10.033, 8.027, -2.838], [-2.007, 8.027, -2.838], [-6.02, 8.027, -2.838], [2.007, 4.013, -2.838], [-2.007, 4.013, -2.838], [-4.013, 8.027, -1.419], [0.0, 4.013, -1.419], [-4.013, 4.013, -1.419], [-8.027, 8.027, -1.419], [4.013, 4.013, -1.419], [-8.027, 6.02, 0.0], [0.0, 6.02, 0.0], [-4.013, 6.02, 0.0], [-8.027, 10.033, 0.0], [0.0, 2.007, 0.0], [-2.007, 6.02, 1.419], [2.007, 2.007, 1.419], [-2.007, 2.007, 1.419], [-6.02, 6.02, 1.419], [-6.02, 10.033, 1.419], [-2.007, 8.027, 2.838], [2.007, 4.013, 2.838], [-2.007, 4.013, 2.838], [-6.02, 8.027, 2.838], [-10.033, 8.027, 2.838], [0.0, 4.013, 4.257], [-8.027, 8.027, 4.257], [4.013, 4.013, 4.257], [-4.013, 4.013, 4.257], [-4.013, 8.027, 4.257], [0.029, 6.048, 5.642], [-8.073, 10.06, 5.741], [-0.007, 2.016, 5.637], [-4.063, 6.018, 5.73], [-8.056, 5.945, 5.679], [-1.963, 6.236, 7.021], [-1.971, 2.195, 7.1], [-6.038, 9.853, 7.166], [-6.119, 5.881, 7.202], [-10.132, 9.861, 7.212], [-0.704, 0.387, 8.318], [-1.448, 4.353, 8.402], [-9.313, 7.789, 8.471], [-6.782, 7.826, 8.519], [-2.09, 7.96, 8.815], [0.864, 3.424, 8.918], [-8.622, 10.217, 10.364], [-2.488, 2.2, 10.316], [0.312, 1.148, 10.636], [-1.405, 5.303, 10.842], [-4.723, 4.418, 10.919], [-6.471, 7.074, 10.953], [-9.813, 7.281, 10.947], [-3.59, 7.505, 11.027], [0.313, 3.484, 11.391], [-3.16, 5.444, 12.537], [-6.442, 5.101, 12.49], [-8.179, 7.526, 12.732], [1.936, 4.262, 12.966], [-1.233, 3.597, 13.21], [-7.778, 9.959, 13.24], [-5.284, 8.135, 13.562], [1.09, 1.106, 13.601], [-0.374, 6.692, 13.508], [-7.387, 6.09, 14.867], [2.989, 3.182, 14.941], [-4.9, 5.323, 15.125], [-2.312, 4.591, 15.198], [-2.841, 7.276, 14.732], [-1.712, 1.849, 14.822], [-6.257, 10.63, 15.149], [0.4, 3.875, 15.307], [-8.27, 8.565, 15.281], [-5.757, 7.943, 17.277], [-0.253, 6.561, 17.216], [1.261, 1.234, 17.327], [-6.684, 4.61, 17.023], [-1.296, 3.1, 17.097], [-7.986, 10.409, 17.146], [-8.526, 6.712, 17.09], [-3.278, 6.11, 17.05], [2.302, 4.524, 17.151], [-6.238, 10.613, 19.255], [-4.916, 5.24, 18.918], [0.406, 3.928, 18.937], [-2.881, 7.287, 19.372], [-1.534, 1.951, 19.428], [-8.296, 8.55, 18.927], [-7.572, 5.935, 19.341], [-2.234, 4.615, 19.063], [3.1, 3.26, 19.377], [-5.371, 8.007, 21.151], [-0.248, 6.645, 21.015], [0.969, 1.191, 21.279], [-6.046, 4.996, 21.271], [-0.968, 3.752, 21.301], [-7.911, 9.775, 21.187], [-8.573, 7.368, 21.242], [-3.479, 5.48, 21.256], [1.57, 4.271, 21.228]]}}, {"contact_face": "(11-20)", "contact_strains_percent": [4.3, -3.2], "area_angstrom2": 80.5, "formula": "Ge79Ir53La15", "electron_barrier_eV": 0.46, "hole_barrier_eV": 0.19, "interface_energy_J_per_m2": -0.56, "depth_of_the_deepest_atom_whose_bonding_differs_from_the_bulks_angstrom": 4.3, "k_mesh": [4, 4, 1], "largest_force_eV_per_angstrom": 0.076, "relaxation_settled": true, "thickest_mixed_layer_angstrom": 3.9, "contact_atoms": 68, "contact_atoms_over_3.6_angstrom_from_the_semiconductors": 39, "structure_from_the_learned_potential": {"lattice_angstrom": [[4.013, 8.027, 0.0], [-8.027, 4.013, 0.0], [0.771, -4.07, 37.967]], "species": ["Ir", "Ir", "La", "Ir", "Ir", "Ir", "Ir", "La", "Ir", "Ir", "Ir", "Ir", "Ge", "La", "Ge", "Ir", "La", "Ir", "Ir", "Ge", "Ge", "Ge", "Ge", "Ir", "Ge", "Ge", "Ge", "La", "Ge", "La", "Ge", "Ge", "Ge", "Ge", "Ge", "Ge", "Ge", "Ge", "Ge", "Ge", "Ge", "Ge", "Ge", "Ge", "Ge", "Ge", "Ge", "Ge", "Ge", "Ge", "Ge", "Ge", "Ge", "Ge", "Ge", "Ge", "Ge", "Ge", "Ge", "Ge", "Ge", "Ge", "Ge", "Ge", "Ge", "Ge", "Ge", "Ge", "Ge", "Ge", "Ge", "Ge", "Ge", "Ge", "Ge", "Ge", "Ge", "Ge", "Ge", "Ge", "Ge", "Ge", "Ge", "Ge", "Ge", "Ge", "Ge", "Ge", "Ge", "Ge", "Ge", "Ge", "Ge", "La", "Ge", "Ir", "Ge", "Ge", "Ge", "Ge", "Ir", "Ir", "Ir", "Ir", "La", "La", "Ge", "Ir", "Ir", "Ir", "Ir", "La", "La", "Ir", "Ir", "Ir", "Ir", "Ir", "Ir", "Ir", "Ir", "Ir", "Ir", "Ir", "Ir", "Ir", "Ir", "La", "La", "Ir", "Ir", "Ir", "Ir", "Ir", "Ir", "Ir", "Ir", "Ir", "Ir", "La", "La", "Ir", "Ir", "Ir", "Ir", "Ir", "Ir"], "cartesian_positions_angstrom": [[-0.856, 5.021, -16.05], [2.026, 3.513, -16.033], [-1.468, 10.219, -16.247], [4.003, 7.53, -15.502], [1.651, 6.476, -15.811], [-0.34, 2.434, -15.73], [1.206, 9.086, -15.478], [-3.623, 5.914, -15.407], [-4.496, 9.138, -14.556], [-0.516, 7.18, -14.606], [-6.477, 5.225, -14.381], [-2.163, 3.513, -14.197], [-2.364, 8.395, -13.763], [0.705, 4.565, -13.434], [-3.983, 1.974, -13.486], [-2.517, 10.795, -13.347], [2.754, 8.366, -13.047], [-2.195, 6.047, -12.582], [-4.311, 4.2, -12.438], [-6.185, 5.77, -12.053], [-4.426, 7.583, -12.552], [-0.259, 7.784, -12.109], [-1.981, 3.742, -11.759], [-2.519, 8.584, -11.095], [-5.707, 2.838, -10.98], [1.073, 1.928, -9.677], [-1.406, 2.173, -9.814], [-3.897, 5.971, -9.884], [-4.971, 9.48, -10.687], [-0.035, 6.096, -9.762], [2.141, 7.926, -8.792], [-2.081, 8.756, -8.666], [2.03, 4.067, -8.607], [-1.944, 4.103, -8.372], [-6.067, 3.545, -8.524], [0.03, 8.12, -7.288], [3.962, 7.955, -7.124], [-3.974, 8.033, -7.152], [-4.038, 3.963, -7.088], [0.075, 4.075, -6.99], [0.012, 9.998, -5.686], [-4.012, 6.017, -5.705], [-4.044, 9.995, -5.664], [0.018, 1.974, -5.697], [0.008, 6.144, -5.698], [2.007, 6.02, -4.257], [-2.007, 2.007, -4.257], [-2.007, 6.02, -4.257], [-2.007, 10.033, -4.257], [-6.02, 6.02, -4.257], [2.007, 8.027, -2.838], [-2.007, 4.013, -2.838], [-2.007, 8.027, -2.838], [-6.02, 4.013, -2.838], [-6.02, 8.027, -2.838], [-4.013, 8.027, -1.419], [0.0, 0.0, -1.419], [0.0, 4.013, -1.419], [0.0, 8.027, -1.419], [-4.013, 4.013, -1.419], [-4.013, 10.033, 0.0], [0.0, 2.007, 0.0], [0.0, 6.02, 0.0], [0.0, 10.033, 0.0], [-4.013, 6.02, 0.0], [-2.007, 6.02, 1.419], [-2.007, 10.033, 1.419], [-6.02, 6.02, 1.419], [2.007, 6.02, 1.419], [-2.007, 2.007, 1.419], [-2.007, 8.027, 2.838], [-6.02, 4.013, 2.838], [-6.02, 8.027, 2.838], [2.007, 8.027, 2.838], [-2.007, 4.013, 2.838], [0.0, 4.013, 4.257], [0.0, 8.027, 4.257], [-4.013, 4.013, 4.257], [-4.013, 8.027, 4.257], [0.0, 0.0, 4.257], [-0.005, 5.978, 5.619], [-0.002, 10.096, 5.72], [-4.013, 6.032, 5.735], [-4.071, 10.011, 5.688], [-0.011, 2.009, 5.726], [1.91, 5.68, 7.067], [-6.03, 6.204, 7.145], [-2.046, 10.013, 7.138], [-1.924, 5.889, 7.154], [-2.023, 1.997, 7.217], [1.355, 7.833, 8.246], [-1.159, 7.971, 8.334], [-1.75, 3.963, 8.749], [-4.375, 8.203, 9.082], [-2.767, 11.399, 9.163], [-5.935, 5.625, 9.441], [0.362, 3.261, 10.153], [-3.657, 4.948, 10.165], [2.206, 7.215, 10.485], [-1.556, 9.05, 10.587], [0.057, 0.81, 11.089], [-3.68, 10.137, 11.161], [-5.3, 3.408, 11.138], [1.867, 4.902, 11.516], [-2.609, 2.132, 11.716], [-0.976, 6.091, 11.563], [-5.546, 6.482, 11.842], [-3.741, 5.109, 12.737], [0.208, 3.063, 12.741], [2.42, 7.308, 12.91], [-1.614, 9.322, 12.962], [-6.745, 4.157, 13.803], [-4.475, 8.45, 14.113], [0.722, 5.484, 13.912], [0.344, 8.186, 14.235], [-1.771, 4.064, 14.176], [-2.008, 6.861, 14.049], [-4.141, 2.924, 14.409], [-1.244, 1.463, 14.448], [-1.735, 9.086, 15.598], [-3.713, 5.39, 15.373], [2.281, 7.035, 15.576], [0.482, 3.331, 15.373], [-3.694, 10.187, 16.98], [-5.693, 6.228, 16.731], [-3.488, 7.568, 17.014], [-5.49, 3.583, 16.593], [-0.73, 6.086, 16.616], [-2.728, 2.132, 16.913], [2.111, 4.773, 17.003], [0.104, 0.774, 16.61], [2.523, 7.494, 18.286], [0.2, 3.025, 18.058], [-1.555, 9.533, 18.274], [-3.789, 5.021, 18.092], [0.249, 8.044, 19.38], [-1.606, 4.359, 19.329], [0.842, 5.509, 19.097], [-1.482, 1.669, 19.737], [-4.582, 8.456, 19.8], [-6.596, 4.401, 19.44], [-2.155, 6.995, 19.119], [-3.826, 2.825, 19.736], [-1.656, 9.055, 20.914], [-3.67, 5.321, 20.73], [2.26, 7.188, 20.92], [0.43, 3.352, 20.724]]}, "structure_relaxed_in_r2scan": {"lattice_angstrom": [[4.013, 8.027, 0.0], [-8.027, 4.013, 0.0], [0.922, -4.156, 37.994]], "species": ["Ir", "Ir", "La", "Ir", "Ir", "Ir", "Ir", "La", "Ir", "Ir", "Ir", "Ir", "Ge", "La", "Ge", "Ir", "La", "Ir", "Ir", "Ge", "Ge", "Ge", "Ge", "Ir", "Ge", "Ge", "Ge", "La", "Ge", "La", "Ge", "Ge", "Ge", "Ge", "Ge", "Ge", "Ge", "Ge", "Ge", "Ge", "Ge", "Ge", "Ge", "Ge", "Ge", "Ge", "Ge", "Ge", "Ge", "Ge", "Ge", "Ge", "Ge", "Ge", "Ge", "Ge", "Ge", "Ge", "Ge", "Ge", "Ge", "Ge", "Ge", "Ge", "Ge", "Ge", "Ge", "Ge", "Ge", "Ge", "Ge", "Ge", "Ge", "Ge", "Ge", "Ge", "Ge", "Ge", "Ge", "Ge", "Ge", "Ge", "Ge", "Ge", "Ge", "Ge", "Ge", "Ge", "Ge", "Ge", "Ge", "Ge", "Ge", "La", "Ge", "Ir", "Ge", "Ge", "Ge", "Ge", "Ir", "Ir", "Ir", "Ir", "La", "La", "Ge", "Ir", "Ir", "Ir", "Ir", "La", "La", "Ir", "Ir", "Ir", "Ir", "Ir", "Ir", "Ir", "Ir", "Ir", "Ir", "Ir", "Ir", "Ir", "Ir", "La", "La", "Ir", "Ir", "Ir", "Ir", "Ir", "Ir", "Ir", "Ir", "Ir", "Ir", "La", "La", "Ir", "Ir", "Ir", "Ir", "Ir", "Ir"], "cartesian_positions_angstrom": [[-0.882, 5.043, -16.087], [1.891, 3.618, -16.017], [-1.539, 10.26, -16.224], [3.926, 7.621, -15.501], [1.552, 6.439, -15.841], [-0.467, 2.381, -15.783], [1.123, 9.117, -15.474], [-3.707, 5.962, -15.381], [-4.539, 9.21, -14.496], [-0.594, 7.195, -14.575], [-6.538, 5.345, -14.382], [-2.199, 3.576, -14.199], [-2.41, 8.432, -13.69], [0.646, 4.576, -13.404], [-4.036, 2.039, -13.485], [-2.56, 10.855, -13.383], [2.665, 8.432, -13.058], [-2.291, 6.101, -12.512], [-4.368, 4.259, -12.417], [-6.242, 5.806, -12.042], [-4.481, 7.618, -12.504], [-0.324, 7.84, -12.1], [-2.044, 3.773, -11.75], [-2.578, 8.628, -11.046], [-5.733, 2.858, -10.985], [1.003, 2.018, -9.683], [-1.478, 2.207, -9.823], [-3.958, 5.974, -9.831], [-5.049, 9.468, -10.625], [-0.068, 6.11, -9.778], [2.137, 7.946, -8.774], [-2.104, 8.763, -8.621], [2.001, 4.104, -8.549], [-1.957, 4.145, -8.372], [-6.047, 3.442, -8.481], [0.002, 8.103, -7.265], [3.986, 7.982, -7.134], [-3.985, 8.027, -7.106], [-4.03, 3.967, -7.061], [0.039, 4.072, -6.965], [0.012, 9.991, -5.677], [-4.015, 6.01, -5.677], [-4.045, 10.019, -5.659], [0.02, 1.971, -5.684], [0.006, 6.133, -5.676], [2.007, 6.02, -4.257], [-2.007, 2.007, -4.257], [-2.007, 6.02, -4.257], [-2.007, 10.033, -4.257], [-6.02, 6.02, -4.257], [2.007, 8.027, -2.838], [-2.007, 4.013, -2.838], [-2.007, 8.027, -2.838], [-6.02, 4.013, -2.838], [-6.02, 8.027, -2.838], [-4.013, 8.027, -1.419], [0.0, 0.0, -1.419], [0.0, 4.013, -1.419], [0.0, 8.027, -1.419], [-4.013, 4.013, -1.419], [-4.013, 10.033, 0.0], [0.0, 2.007, 0.0], [0.0, 6.02, 0.0], [0.0, 10.033, 0.0], [-4.013, 6.02, 0.0], [-2.007, 6.02, 1.419], [-2.007, 10.033, 1.419], [-6.02, 6.02, 1.419], [2.007, 6.02, 1.419], [-2.007, 2.007, 1.419], [-2.007, 8.027, 2.838], [-6.02, 4.013, 2.838], [-6.02, 8.027, 2.838], [2.007, 8.027, 2.838], [-2.007, 4.013, 2.838], [0.0, 4.013, 4.257], [0.0, 8.027, 4.257], [-4.013, 4.013, 4.257], [-4.013, 8.027, 4.257], [0.0, 0.0, 4.257], [-0.0, 5.99, 5.617], [0.01, 10.09, 5.713], [-3.982, 6.033, 5.725], [-4.095, 10.014, 5.668], [-0.015, 2.005, 5.724], [1.906, 5.657, 7.061], [-6.015, 5.984, 7.117], [-2.056, 9.992, 7.092], [-1.901, 5.871, 7.18], [-2.023, 1.997, 7.219], [1.391, 7.818, 8.216], [-1.124, 7.981, 8.311], [-1.687, 3.949, 8.786], [-4.343, 8.174, 9.092], [-2.717, 11.397, 9.102], [-5.864, 5.604, 9.434], [0.442, 3.24, 10.165], [-3.571, 4.98, 10.223], [2.284, 7.192, 10.42], [-1.509, 9.062, 10.554], [0.077, 0.794, 11.017], [-3.619, 10.13, 11.107], [-5.249, 3.408, 11.079], [1.959, 4.894, 11.496], [-2.538, 2.156, 11.716], [-0.816, 6.15, 11.629], [-5.48, 6.392, 11.798], [-3.663, 5.062, 12.783], [0.324, 3.039, 12.749], [2.418, 7.319, 12.859], [-1.482, 9.319, 12.931], [-6.687, 4.083, 13.74], [-4.443, 8.323, 14.114], [0.836, 5.451, 13.98], [0.412, 8.183, 14.287], [-1.605, 4.172, 14.181], [-1.953, 6.862, 14.102], [-3.986, 2.874, 14.414], [-1.182, 1.463, 14.43], [-1.678, 9.128, 15.549], [-3.556, 5.273, 15.474], [2.414, 7.026, 15.516], [0.488, 3.266, 15.438], [-3.646, 10.142, 16.954], [-5.564, 6.285, 16.743], [-3.29, 7.535, 17.073], [-5.404, 3.595, 16.546], [-0.588, 6.171, 16.65], [-2.604, 2.192, 16.966], [2.113, 4.822, 17.062], [0.189, 0.788, 16.565], [2.598, 7.469, 18.274], [0.316, 2.989, 18.135], [-1.478, 9.478, 18.236], [-3.722, 5.004, 18.166], [0.367, 8.112, 19.426], [-1.54, 4.296, 19.372], [0.872, 5.503, 19.168], [-1.395, 1.626, 19.829], [-4.524, 8.352, 19.763], [-6.53, 4.298, 19.415], [-2.015, 6.935, 19.187], [-3.772, 2.796, 19.812], [-1.592, 9.054, 20.933], [-3.567, 5.29, 20.816], [2.386, 7.14, 20.904], [0.561, 3.301, 20.76]]}}, {"contact_face": "(10-10)", "contact_strains_percent": [6.0, -1.1], "area_angstrom2": 96.6, "formula": "Ge96Ir65La18", "electron_barrier_eV": 0.5, "hole_barrier_eV": 0.16, "interface_energy_J_per_m2": -0.56, "rough_electron_barriers_at_the_semiconductors_upper_and_lower_faces_from_the_field_in_its_middle_eV": [0.6, 0.39], "k_mesh": [6, 2, 1], "largest_force_eV_per_angstrom": 0.067, "relaxation_settled": true, "thickest_mixed_layer_angstrom": 3.5, "contact_atoms": 83, "contact_atoms_over_3.6_angstrom_from_the_semiconductors": 52, "structure_from_the_learned_potential": {"lattice_angstrom": [[4.013, 4.013, 0.0], [-12.04, 12.04, 0.0], [4.072, -7.984, 38.725]], "species": ["Ir", "Ir", "Ir", "Ir", "Ir", "Ir", "Ir", "Ir", "Ir", "Ir", "Ir", "Ir", "Ir", "Ir", "Ir", "Ir", "La", "Ge", "La", "La", "La", "Ir", "Ir", "Ir", "Ge", "Ge", "Ir", "Ge", "Ir", "Ge", "Ge", "Ge", "Ge", "Ge", "La", "Ge", "Ge", "Ge", "Ge", "Ge", "Ge", "Ge", "Ge", "Ge", "Ge", "Ge", "Ge", "Ge", "Ge", "Ge", "Ge", "Ge", "Ge", "Ge", "Ge", "Ge", "Ge", "Ge", "Ge", "Ge", "Ge", "Ge", "Ge", "Ge", "Ge", "Ge", "Ge", "Ge", "Ge", "Ge", "Ge", "Ge", "Ge", "Ge", "Ge", "Ge", "Ge", "Ge", "Ge", "Ge", "Ge", "Ge", "Ge", "Ge", "Ge", "Ge", "Ge", "Ge", "Ge", "Ge", "Ge", "Ge", "Ge", "Ge", "Ge", "Ge", "Ge", "Ge", "Ge", "Ge", "Ge", "Ge", "Ge", "Ge", "Ge", "Ge", "Ge", "Ge", "Ge", "Ge", "Ge", "Ge", "Ge", "La", "Ge", "Ge", "Ge", "Ir", "Ge", "Ge", "Ge", "Ge", "Ge", "Ir", "Ir", "Ir", "La", "La", "La", "La", "Ge", "Ir", "Ir", "Ir", "Ir", "Ir", "Ir", "Ir", "Ir", "Ir", "Ir", "Ir", "Ir", "Ir", "Ir", "Ir", "Ir", "La", "La", "La", "La", "Ir", "Ir", "Ir", "Ir", "Ir", "Ir", "Ir", "Ir", "Ir", "Ir", "Ir", "Ir", "Ir", "Ir", "Ir", "Ir", "Ir", "Ir", "Ir", "Ir", "La", "La", "La", "La", "Ir", "Ir", "Ir", "Ir"], "cartesian_positions_angstrom": [[-6.088, 7.384, -15.764], [-9.453, 10.063, -15.714], [-3.454, 4.004, -15.739], [-0.001, 1.41, -15.607], [-3.526, 6.661, -15.08], [-4.759, 11.525, -15.064], [-9.542, 12.706, -14.971], [-0.945, 3.8, -14.963], [-6.881, 9.895, -14.966], [1.444, 5.602, -14.955], [-1.887, 8.853, -14.989], [-7.888, 14.898, -14.841], [-4.519, 8.948, -14.309], [-0.964, 6.487, -14.256], [1.555, 3.006, -14.227], [-6.969, 12.524, -14.148], [-6.735, 7.056, -12.99], [0.243, 4.558, -12.916], [-9.079, 10.669, -12.876], [-3.098, 4.658, -12.844], [-0.38, 1.007, -12.733], [-2.536, 7.779, -12.626], [-8.901, 13.803, -12.519], [-5.963, 10.636, -12.402], [-4.589, 8.748, -11.888], [-6.974, 12.71, -11.577], [-0.492, 6.33, -11.486], [-1.304, 8.599, -10.654], [-4.521, 6.834, -10.489], [-9.918, 14.026, -10.379], [-6.924, 10.145, -10.141], [1.532, 6.055, -10.147], [-2.267, 5.907, -9.837], [-9.533, 9.972, -9.812], [-3.844, 10.183, -9.457], [1.966, 3.981, -8.83], [-5.789, 8.072, -8.745], [-10.046, 12.144, -8.704], [-2.032, 3.838, -8.548], [-6.12, 12.047, -8.432], [-2.001, 7.821, -8.34], [3.96, 4.042, -7.282], [0.04, 3.944, -7.225], [-8.14, 12.147, -7.086], [-7.944, 8.065, -7.096], [-3.96, 3.952, -7.052], [-4.03, 8.075, -6.988], [-8.025, 10.096, -5.697], [-8.039, 14.148, -5.702], [-4.024, 5.99, -5.669], [-3.999, 10.095, -5.631], [-0.0, 1.981, -5.735], [0.011, 5.937, -5.696], [-2.007, 10.033, -4.257], [-6.02, 10.033, -4.257], [2.007, 6.02, -4.257], [-2.007, 6.02, -4.257], [-6.02, 14.047, -4.257], [2.007, 2.007, -4.257], [-6.02, 8.027, -2.838], [-6.02, 12.04, -2.838], [-2.007, 4.013, -2.838], [-2.007, 8.027, -2.838], [-10.033, 12.04, -2.838], [2.007, 4.013, -2.838], [0.0, 8.027, -1.419], [-4.013, 8.027, -1.419], [4.013, 4.013, -1.419], [0.0, 4.013, -1.419], [-4.013, 12.04, -1.419], [-8.027, 12.04, -1.419], [-4.013, 6.02, 0.0], [-4.013, 10.033, 0.0], [0.0, 2.007, 0.0], [0.0, 6.02, 0.0], [-8.027, 10.033, 0.0], [-8.027, 14.047, 0.0], [2.007, 6.02, 1.419], [-2.007, 6.02, 1.419], [-6.02, 14.047, 1.419], [2.007, 2.007, 1.419], [-2.007, 10.033, 1.419], [-6.02, 10.033, 1.419], [-2.007, 4.013, 2.838], [-2.007, 8.027, 2.838], [-10.033, 12.04, 2.838], [2.007, 4.013, 2.838], [-6.02, 8.027, 2.838], [-6.02, 12.04, 2.838], [4.013, 4.013, 4.257], [0.0, 4.013, 4.257], [-4.013, 12.04, 4.257], [-8.027, 12.04, 4.257], [0.0, 8.027, 4.257], [-4.013, 8.027, 4.257], [-0.091, 2.001, 5.67], [-0.006, 6.016, 5.642], [-7.89, 9.988, 5.715], [-8.03, 14.087, 5.697], [-4.046, 6.01, 5.69], [-4.085, 10.048, 5.717], [-1.992, 6.003, 7.045], [-5.9, 13.96, 7.073], [-2.083, 10.026, 7.095], [1.904, 2.068, 7.063], [1.929, 6.004, 7.138], [-5.972, 9.887, 7.351], [-9.356, 12.092, 8.236], [-2.212, 7.987, 8.484], [-2.23, 4.026, 8.49], [1.733, 4.047, 8.624], [-6.025, 11.982, 8.736], [-5.743, 7.729, 8.875], [-7.87, 14.467, 9.417], [-4.215, 4.77, 9.737], [-0.329, 4.196, 9.988], [-3.981, 11.847, 10.137], [-3.653, 7.166, 10.35], [-9.752, 12.15, 10.674], [-4.342, 9.456, 10.775], [-1.147, 6.578, 10.831], [-7.283, 11.863, 11.161], [2.169, 3.752, 11.366], [-8.679, 13.782, 12.266], [0.169, 4.812, 12.301], [-5.619, 10.631, 12.431], [-6.068, 7.354, 12.579], [-3.053, 4.116, 12.603], [-9.233, 9.833, 12.586], [0.192, 1.524, 12.618], [-2.802, 7.679, 12.685], [2.132, 3.556, 13.935], [-7.442, 12.006, 13.972], [-1.362, 6.116, 14.072], [-3.924, 9.44, 14.092], [-1.429, 8.696, 14.673], [-7.577, 14.612, 14.642], [-6.563, 9.577, 14.668], [1.23, 5.903, 14.679], [-0.443, 3.692, 14.718], [-4.887, 11.797, 14.764], [-9.752, 12.995, 14.738], [-3.877, 6.853, 14.79], [-2.892, 4.497, 15.461], [-9.03, 10.448, 15.398], [-6.427, 7.026, 15.522], [-0.308, 1.087, 15.442], [-0.988, 6.438, 17.025], [-4.366, 9.072, 17.018], [-7.107, 12.423, 16.946], [1.733, 3.159, 16.943], [-1.665, 2.758, 16.971], [-4.722, 5.661, 17.027], [-7.767, 8.786, 16.971], [-10.695, 11.779, 16.94], [-2.923, 4.486, 18.575], [-6.427, 7.018, 18.522], [-9.003, 10.483, 18.541], [-0.352, 1.043, 18.512], [-0.476, 3.623, 19.222], [-3.861, 6.876, 19.312], [-6.562, 9.574, 19.23], [-9.806, 12.98, 19.163], [1.212, 5.934, 19.257], [-1.485, 8.633, 19.334], [-4.873, 11.892, 19.201], [-7.561, 14.606, 19.172], [-1.375, 6.059, 19.981], [-3.966, 9.469, 19.927], [-7.416, 12.035, 19.923], [2.078, 3.494, 19.918], [-3.283, 4.101, 21.533], [-6.047, 7.397, 21.52], [-9.306, 10.053, 21.472], [0.024, 1.338, 21.436], [0.318, 4.738, 21.508], [-2.725, 7.781, 21.547], [-5.685, 10.707, 21.474], [-8.683, 13.77, 21.461]]}, "structure_relaxed_in_r2scan": {"lattice_angstrom": [[4.013, 4.013, 0.0], [-12.04, 12.04, 0.0], [4.106, -8.011, 38.734]], "species": ["Ir", "Ir", "Ir", "Ir", "Ir", "Ir", "Ir", "Ir", "Ir", "Ir", "Ir", "Ir", "Ir", "Ir", "Ir", "Ir", "La", "Ge", "La", "La", "La", "Ir", "Ir", "Ir", "Ge", "Ge", "Ir", "Ge", "Ir", "Ge", "Ge", "Ge", "Ge", "Ge", "La", "Ge", "Ge", "Ge", "Ge", "Ge", "Ge", "Ge", "Ge", "Ge", "Ge", "Ge", "Ge", "Ge", "Ge", "Ge", "Ge", "Ge", "Ge", "Ge", "Ge", "Ge", "Ge", "Ge", "Ge", "Ge", "Ge", "Ge", "Ge", "Ge", "Ge", "Ge", "Ge", "Ge", "Ge", "Ge", "Ge", "Ge", "Ge", "Ge", "Ge", "Ge", "Ge", "Ge", "Ge", "Ge", "Ge", "Ge", "Ge", "Ge", "Ge", "Ge", "Ge", "Ge", "Ge", "Ge", "Ge", "Ge", "Ge", "Ge", "Ge", "Ge", "Ge", "Ge", "Ge", "Ge", "Ge", "Ge", "Ge", "Ge", "Ge", "Ge", "Ge", "Ge", "Ge", "Ge", "Ge", "Ge", "Ge", "La", "Ge", "Ge", "Ge", "Ir", "Ge", "Ge", "Ge", "Ge", "Ge", "Ir", "Ir", "Ir", "La", "La", "La", "La", "Ge", "Ir", "Ir", "Ir", "Ir", "Ir", "Ir", "Ir", "Ir", "Ir", "Ir", "Ir", "Ir", "Ir", "Ir", "Ir", "Ir", "La", "La", "La", "La", "Ir", "Ir", "Ir", "Ir", "Ir", "Ir", "Ir", "Ir", "Ir", "Ir", "Ir", "Ir", "Ir", "Ir", "Ir", "Ir", "Ir", "Ir", "Ir", "Ir", "La", "La", "La", "La", "Ir", "Ir", "Ir", "Ir"], "cartesian_positions_angstrom": [[-6.052, 7.462, -15.683], [-9.487, 10.061, -15.651], [-3.458, 4.013, -15.673], [-0.006, 1.456, -15.595], [-3.562, 6.65, -15.0], [-4.719, 11.594, -15.003], [-9.59, 12.667, -14.905], [-0.926, 3.859, -14.975], [-6.852, 9.923, -14.986], [1.448, 5.617, -14.95], [-1.878, 8.883, -15.002], [-7.911, 14.937, -14.848], [-4.493, 8.985, -14.244], [-0.948, 6.542, -14.194], [1.541, 2.994, -14.2], [-7.012, 12.534, -14.087], [-6.642, 6.975, -12.933], [0.243, 4.589, -12.909], [-8.976, 10.572, -12.86], [-3.102, 4.688, -12.79], [-0.338, 0.975, -12.677], [-2.51, 7.814, -12.524], [-8.92, 13.804, -12.456], [-5.894, 10.698, -12.358], [-4.585, 8.775, -11.846], [-6.99, 12.738, -11.536], [-0.458, 6.289, -11.382], [-1.218, 8.59, -10.552], [-4.439, 6.876, -10.43], [-9.869, 14.02, -10.31], [-6.841, 10.212, -10.071], [1.556, 5.97, -10.098], [-2.248, 5.786, -9.806], [-9.472, 9.994, -9.784], [-3.741, 10.093, -9.426], [1.98, 3.94, -8.743], [-5.835, 8.099, -8.735], [-10.024, 12.135, -8.653], [-2.026, 3.741, -8.493], [-6.074, 12.079, -8.418], [-2.027, 7.722, -8.351], [3.983, 4.027, -7.232], [0.031, 3.939, -7.17], [-8.107, 12.146, -7.068], [-7.945, 8.065, -7.068], [-3.984, 3.926, -7.037], [-4.054, 8.058, -6.983], [-8.028, 10.1, -5.689], [-8.032, 14.134, -5.68], [-4.03, 5.97, -5.67], [-3.996, 10.082, -5.625], [0.0, 1.967, -5.709], [0.007, 5.931, -5.671], [-2.007, 10.033, -4.257], [-6.02, 10.033, -4.257], [2.007, 6.02, -4.257], [-2.007, 6.02, -4.257], [-6.02, 14.047, -4.257], [2.007, 2.007, -4.257], [-6.02, 8.027, -2.838], [-6.02, 12.04, -2.838], [-2.007, 4.013, -2.838], [-2.007, 8.027, -2.838], [-10.033, 12.04, -2.838], [2.007, 4.013, -2.838], [0.0, 8.027, -1.419], [-4.013, 8.027, -1.419], [4.013, 4.013, -1.419], [0.0, 4.013, -1.419], [-4.013, 12.04, -1.419], [-8.027, 12.04, -1.419], [-4.013, 6.02, 0.0], [-4.013, 10.033, 0.0], [0.0, 2.007, 0.0], [0.0, 6.02, 0.0], [-8.027, 10.033, 0.0], [-8.027, 14.047, 0.0], [2.007, 6.02, 1.419], [-2.007, 6.02, 1.419], [-6.02, 14.047, 1.419], [2.007, 2.007, 1.419], [-2.007, 10.033, 1.419], [-6.02, 10.033, 1.419], [-2.007, 4.013, 2.838], [-2.007, 8.027, 2.838], [-10.033, 12.04, 2.838], [2.007, 4.013, 2.838], [-6.02, 8.027, 2.838], [-6.02, 12.04, 2.838], [4.013, 4.013, 4.257], [0.0, 4.013, 4.257], [-4.013, 12.04, 4.257], [-8.027, 12.04, 4.257], [0.0, 8.027, 4.257], [-4.013, 8.027, 4.257], [-0.079, 2.007, 5.678], [-0.004, 6.011, 5.644], [-7.888, 9.984, 5.68], [-8.041, 14.096, 5.683], [-4.043, 6.01, 5.679], [-4.079, 10.052, 5.702], [-1.995, 6.024, 7.032], [-5.9, 13.979, 7.008], [-2.08, 10.012, 7.083], [1.927, 2.034, 7.074], [1.936, 6.022, 7.153], [-5.988, 9.871, 7.305], [-9.134, 12.062, 8.163], [-2.229, 7.991, 8.472], [-2.27, 4.059, 8.491], [1.684, 4.052, 8.632], [-6.131, 11.983, 8.598], [-5.751, 7.723, 8.854], [-7.819, 14.552, 9.343], [-4.267, 4.793, 9.731], [-0.364, 4.164, 10.006], [-4.062, 11.864, 10.075], [-3.666, 7.192, 10.336], [-9.677, 12.189, 10.598], [-4.41, 9.488, 10.659], [-1.119, 6.551, 10.808], [-7.253, 11.911, 11.081], [2.178, 3.719, 11.314], [-8.625, 13.82, 12.25], [0.247, 4.813, 12.292], [-5.585, 10.698, 12.368], [-6.08, 7.358, 12.502], [-2.96, 4.077, 12.51], [-9.199, 9.857, 12.525], [0.258, 1.463, 12.566], [-2.789, 7.674, 12.654], [2.135, 3.541, 13.925], [-7.412, 12.03, 13.956], [-1.366, 6.098, 14.035], [-3.914, 9.458, 14.04], [-1.418, 8.697, 14.641], [-7.525, 14.621, 14.658], [-6.541, 9.585, 14.63], [1.255, 5.938, 14.647], [-0.461, 3.655, 14.686], [-4.839, 11.817, 14.726], [-9.731, 12.995, 14.744], [-3.873, 6.853, 14.743], [-2.895, 4.493, 15.424], [-8.963, 10.484, 15.358], [-6.415, 7.029, 15.473], [-0.329, 1.041, 15.377], [-0.951, 6.402, 16.994], [-4.384, 9.103, 17.004], [-7.04, 12.432, 16.95], [1.735, 3.158, 16.936], [-1.605, 2.778, 16.945], [-4.671, 5.694, 16.991], [-7.723, 8.79, 16.954], [-10.643, 11.817, 16.932], [-2.89, 4.492, 18.574], [-6.424, 6.995, 18.519], [-8.943, 10.537, 18.549], [-0.363, 1.017, 18.529], [-0.446, 3.623, 19.218], [-3.837, 6.9, 19.274], [-6.56, 9.554, 19.29], [-9.78, 13.008, 19.173], [1.198, 5.918, 19.243], [-1.5, 8.582, 19.252], [-4.803, 11.956, 19.266], [-7.528, 14.614, 19.179], [-1.4, 6.027, 19.984], [-3.931, 9.498, 19.938], [-7.399, 12.028, 19.937], [2.128, 3.52, 19.962], [-3.318, 4.101, 21.555], [-5.994, 7.366, 21.53], [-9.332, 10.11, 21.502], [0.039, 1.413, 21.471], [0.343, 4.766, 21.54], [-2.712, 7.764, 21.576], [-5.67, 10.715, 21.501], [-8.648, 13.782, 21.508]]}}], "notes_on_the_results": {"notes": ["in all of its cells the two crystals have mixed, so the interface isn't abrupt: the barrier there is that of the mixed layer found, and not of the contact's own crystal and face, and the interface energy includes the heat of that reaction, as far as this thin cell and short search let it go", "the search could add or remove atoms at the chemical potentials given, as if from a reservoir, and the interface energy includes what that gained; had the two crystals been their only source, with pure elements left over, the same cells would give −0.26 J/m², or less if those elements reacted in turn"]}, "run_times": ["structure search with the learned potential PET-MAD, 3 runs (141 to 179 atoms): 640 to 985 s each on 16 vCPUs (AMD EPYC).", "r²SCAN relaxation in our DFT code, 2 runs (141 to 147 atoms): 497 to 556 s each on 16 vCPUs (AMD EPYC, Intel Xeon).", "r²SCAN single point in our DFT code (141 atoms): 1,176 s on 16 vCPUs (AMD EPYC).", "r²SCAN single point in our DFT code, 2 runs (147 to 179 atoms): 203 to 259 s each on 60 vCPUs (Intel Xeon).", "r²SCAN relaxation in our DFT code (179 atoms): 254 s on 60 vCPUs (AMD EPYC)."]}